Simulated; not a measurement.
{"formula": "RbPdH2F8", "space_group": "P-1", "property": "magnetic ordering temperature, exchange couplings and magnons", "method": {"name": "r²SCAN fit to collinear orders' energies, with a classical Monte Carlo", "program": "The DFT code and UppASD 6.0.2", "known_error": "On insulators in our tests, it came within a quarter of the measured ordering temperature for 8 of 17, and was mostly too high."}, "notes": ["These values belong to the calculated collinear order, which may well not be the real one, and another order would have others.", "The couplings are from the energies of collinear orders, with the relaxed crystal held. 14 runs were made, in cells of up to 24 atoms. The k-meshes have 60 to 72 points.", "They are fitted to E = −Σ J e·e over pairs of unit vectors, so a positive J favours parallel spins. There are 7 couplings, out to 9.1 Å, which take in those of longer bonds. The fit has no separate term for 2 bonds within that reach, the shortest at 8.24 Å, so their couplings are either missing or taken in by others. They have as many terms as there are energies, so nothing tests the fit.", "The Curie–Weiss temperature is much rougher than an ordering temperature, and can have the wrong sign where couplings compete.", "A coupling's neighbours are the number of such pairs that an atom of its first site has, on average.", "With the same couplings, quantum spins S would have mean-field and Curie–Weiss temperatures (S + 1)/S times as large as these classical ones.", "The remaining notes are on the crystal's structure and ground state.", "r²SCAN can choose the wrong magnetic order, or give one to a crystal that really has none."], "caution": "Some of these results are doubtful; see the notes after them.", "structure": {"cell": {"a": 4.836, "b": 5.056, "c": 7.913, "alpha": 94.02, "beta": 99.7, "gamma": 112.72}, "sites": [["Rb", "1a", 0, 0, 0], ["Pd", "1b", 0, 0, 0.5], ["H", "2i", 0.3038, 0.5219, 0.7956], ["F", "2i", 0.228, 0.2381, 0.3591], ["F", "2i", 0.2166, 0.7683, 0.4876], ["F", "2i", 0.2849, 0.2309, 0.7066], ["F", "2i", 0.3264, 0.6668, 0.8877]], "relaxed_in": "r²SCAN", "starting_structure": "a calculated one from the Alexandria database"}, "values": {"curie_temperature_K": null, "mean_field_temperature_K": 25, "curie_weiss_temperature_K": 25, "model_keeps_the_order": true, "magnon_bandwidth_meV": 34, "mean_spins_with_what_they_induce_μB": {"Pd": 1.0}, "chief_couplings": [{"pair": "Pd–Pd", "distance_Å": 4.84, "neighbours": 2, "J_meV": 2.74}, {"pair": "Pd–Pd", "distance_Å": 5.06, "neighbours": 2, "J_meV": 1.56}, {"pair": "Pd–Pd", "distance_Å": 5.48, "neighbours": 2, "J_meV": -1.01}, {"pair": "Pd–Pd", "distance_Å": 7.91, "neighbours": 2, "J_meV": 0.0}, {"pair": "Pd–Pd", "distance_Å": 8.55, "neighbours": 2, "J_meV": 0.0}, {"pair": "Pd–Pd", "distance_Å": 8.61, "neighbours": 2, "J_meV": 0.0}, {"pair": "Pd–Pd", "distance_Å": 9.09, "neighbours": 2, "J_meV": 0.0}]}, "ground_state": {"method": "r²SCAN", "program": "dft", "energy_above_hull_meV_per_atom": 31, "magnetic_order": "ferromagnetic", "kind_of_order_is_decided_in_this_method": false}, "notes_on_the_results": {"notes": ["All of one atom's couplings add up to: Pd +6.58 meV.", "This order isn't quite stable in the model, but cooling it in UppASD finds nothing that is lower by a thousandth of its energy.", "In a classical Monte Carlo (UppASD) it orders at 7.0 K, against 25 K in mean field. In two directions or three the order has next to no stiffness against a slow twist, since its couplings are weak there, or cancel. The Monte Carlo's figure then rests on what little holds the order together, and on the shape of the sample that was simulated, so it isn't given as a value. Whether and where the real crystal orders would also depend on quantum fluctuations and on the anisotropy, which is left out.", "The magnons are from linear spin-wave theory without anisotropy, and some spins twist almost freely, at least in one direction, so no stiffness is given for the long waves.", "The remaining notes are on the crystal's structure and ground state.", "The magnetic order is undecided, since the lowest states are too close to rank with confidence.", "Without a U, the gap in r²SCAN of a compound with moments on an open d shell can be several times too narrow."]}, "run_times": {"this_property": ["r²SCAN single point, 14 runs (24 atoms, spin-polarised): from 14 s to 31 s (both of those: 60 k-points) on 16 vCPUs (Intel Xeon), summing to 5.0 min.", "UppASD, classical Heisenberg Monte Carlo temperature scan with the model's ground state and spin waves (1 spin and 7 couplings per cell, supercells of some thousands of spins): 22 s on 16 vCPUs (AMD EPYC).", "Together these used 85 vCPU-minutes."]}}